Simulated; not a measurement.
{"formula": "Ti2Ir3Al", "space_group": "Cmmm", "property": "optical response and colour of a metal", "method": {"name": "r²SCAN", "program": "dft", "known_error": "In our tests on 21 metals, its reflectance near 633 nm missed the measured one by 4 percentage points in the median, but by 19 to 28 in copper, TiN and AuAl₂, and in an earlier test by 38 in VN."}, "notes": ["The spectrum is that of independent particles, without local fields or spin–orbit coupling. The free electrons' damping isn't calculated, but taken as 0.1 eV. The transitions between bands are smeared by 0.1 eV, and their lifetimes, which would smooth peaks and dips, are left out.", "A reflectance is a flat surface's at normal incidence, and the colour is that of its mirror reflection in daylight. They and ε are means over polarisations. The film is free-standing and has that mean ε, and the sunlight is AM1.5G. The sphere is far smaller than the wavelength, and a value for a range is a mean over photon energy. The dip is the lowest clear local minimum from 390 to 750 nm, and its place is only rough.", "The lowest plasmon is taken as the first energy at which ε₁ rises through zero with an ε₂ under 2, or under 5 if that zero is sharp. The strongest peak of energy loss can lie far higher. Over 8 eV ε₁ often grazes zero, so the plasmon can be many eV wide, and another zero could have counted. Its energy hasn't been tested against measurement."], "structure": {"cell": {"a": 4.441, "b": 13.402, "c": 5.849}, "sites": [["Ti", "2a", 0, 0, 0], ["Ti", "2d", 0, 0, 0.5], ["Ti", "4i", 0, 0.3354, 0], ["Ir", "4l", 0, 0.5, 0.2492], ["Ir", "8n", 0, 0.1724, 0.2525], ["Al", "4j", 0, 0.3362, 0.5]], "relaxed_in": "r²SCAN", "starting_structure": "a calculated one from the Alexandria database"}, "values": {"unscreened_plasma_energy_of_free_electrons_eV": 4.0, "least_unscreened_plasma_energy_over_polarisations_eV": 2.49, "polarisation_of_plasmon_and_onset": "along a", "lowest_plasmon_eV": 19.71, "interband_onset_eV": null, "reflectance_percent": {"450 nm": 50, "550 nm": 47, "633 nm": 46, "650 nm": 45}, "permittivity_at_633_nm": {"ε1": 14, "ε2": 17}, "dip_in_reflectance": {"wavelength_nm": 720, "reflectance_percent": 44}, "interband_ε2": {"0.5 eV": 68, "0.75 eV": 30, "1 eV": 16, "1.25 eV": 15, "1.5 eV": 13, "2 eV": 18, "3 eV": 23, "5 eV": 14}, "colour_CIELAB": {"L*": 74, "a*": 0, "b*": -3, "C*": 3}, "sunlight_absorbed_by_an_opaque_piece_percent": 46, "daylight_through_a_10_nm_film_percent": 22, "width_of_hyperbolic_range_eV": 0.0, "absorption_of_a_small_sphere_in_water_um2_per_um3": {"400 to 700 nm": 8.6, "700 to 1350 nm": 6.3}, "mean_interband_ε2_from_800_to_2500_nm": 24}, "ground_state": {"method": "r²SCAN", "program": "dft", "energy_above_hull_meV_per_atom": 100, "magnetic_order": "none"}, "notes_on_the_results": {"notes": ["The free electrons' plasma energy is 4.00 eV (4.8 along a, 4.3 along b and 2.5 along c). The plasmon is given for light polarised along a, where the crystal conducts best. That polarisation's ε₁ first rises through zero at 1.57 eV, but with an ε₂ of 13 that is too damped to count as a plasmon. The lowest zero that is sharp, or has little loss, is the plasmon at 19.71 eV.", "Up to 8 eV, the mean ε₂ of the transitions between bands has a local peak of 23 at 3.0 eV. For light polarised along a, the ε₂ of the transitions between bands is already over 1 at 0.3 eV, the lowest energy that is looked at, so no onset is given. A clear window, in which it stays under 1 just above the plasmon, is looked for only where the plasmon lies under 5 eV.", "At 633 nm, by axis, ε is 8.1 + 14i along a, 7.0 + 12i along b and 28 + 25i along c. Depending on the polarisation, it reflects 43% along a, 40% along b and 54% along c, a contrast of 14 points.", "Between 0.5 and 5 eV, a small sphere of it in water absorbs with its most prominent peak at 1.61 eV, where its cross-section for each volume is 9.3 μm² per μm³ and ε is −0.47 + 12i for the polarisation that absorbs most. By 5 eV that cross-section has risen further, to 38. The sphere's plasmon needs ε₁ near −3.5 and a small ε₂.", "From 0.86 eV to 1.62 eV, ε₁ is negative for one polarisation and positive for another, and that is the widest of several such stretches. But to count as hyperbolic it has to be larger in size than ε₂ in both, and no such range is 0.05 eV wide. Within that stretch it comes nearest at 1.05 eV, where ε is −16 + 18i along a, −16 + 23i along b and 9.8 + 11i along c."]}, "run_times": {"this_property": ["r²SCAN single point with independent-particle optics (12 atoms, 420 k-points, 210-point k-mesh for the optics, 185 bands, k·p interpolation between the k-points): 4.0 min on 4 vCPUs (Intel Xeon)."]}}